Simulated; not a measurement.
{"formula": "LaSc3Zn4", "space_group": "P4/mmm", "property": "magnetic moments under pressure", "method": {"name": "r²SCAN, from cells of slightly less and more volume with the shape and atoms relaxed, at 0 K", "program": "dft", "known_error": "In our tests of r²SCAN on three strongly magnetic metals, the net moment's fall with pressure was within 12% of the measured one in two of them, but three times too small in YFe₂, and in 29 crystals whose d ln m/d ln V was 1 or more, another meta-GGA found no magnetic order in half, and typically differed by a factor of two in the rest."}, "caution": "The crystal's structure or ground state is in some doubt; see the notes after the results.", "structure": {"cell": {"a": 4.867, "c": 6.938}, "sites": [["La", "1a", 0, 0, 0], ["Sc", "1b", 0, 0, 0.5], ["Sc", "1c", 0.5, 0.5, 0], ["Sc", "1d", 0.5, 0.5, 0.5], ["Zn", "4i", 0, 0.5, 0.2822]], "relaxed_in": "r²SCAN", "starting_structure": "a calculated one from the Alexandria database"}, "values": {"log_moment_slope_with_log_volume": -2.27, "hydrostatic_bulk_modulus_GPa": 68.7}, "ground_state": {"method": "r²SCAN", "program": "dft", "energy_above_hull_meV_per_atom": 64, "magnetic_order": "ferromagnetic", "kind_of_order_is_decided_in_this_method": false}, "notes_on_the_results": {"notes": ["With 2% less and more volume (steps of 0.02 in ln V), and the shape and atoms relaxed, in the same magnetic order, the pressure changes by +1.43 and −1.32 GPa, which is a bulk modulus of 68.7 GPa. Each 1% of volume changes a by 0.34% and c by 0.33%.", "The integral of the spin density's size, which is 0.07 μB per atom, changes by +4.92% when squeezed and by −4.17% when stretched, so d ln m/d ln V is −2.27. The net moment changes by +0.028 and −0.024 μB per formula unit.", "The remaining notes are on the crystal's structure and ground state.", "The magnetic order is undecided, since the lowest states are too close to rank with confidence. DFT often gives a metal weak moments that the real one lacks, so this one's may not be real."]}, "run_times": {"this_property": ["r²SCAN relaxation in a fixed cell, 5 runs (8 atoms, 490 k-points, spin-polarised): from 16 s (1 step) to 45 s (3 steps) on 16 vCPUs (Intel Xeon), summing to 2.6 min."]}}